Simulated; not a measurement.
{"formula": "LiBr", "space_group": "Fm-3m", "property": "an insulator's quasiparticle gap, as photoemission measures it", "method": {"name": "G₀W₀, starting from the crystal as relaxed in r²SCAN", "program": "dft", "settings": {"start": "PBE"}, "as_run": ["G₀W₀ from PBE, by the DFT code, on the structure that r²SCAN relaxed in the DFT code, with the screening's full dependence on frequency and without spin–orbit coupling or phonons."], "by_quantity": ["band gap, least direct gap: G₀W₀ from PBE"], "in_general": "One step of many-body perturbation theory corrects a starting functional's band edges for screened exchange and correlation. Excitons, phonons and spin–orbit coupling, which usually lower absorption edges, are left out. Started from r²SCAN it averaged 0.1 eV above 24 simple solids' measured gaps, and started from HSE06 0.3, scattering by 0.2. From r²SCAN, shallow filled d levels left gaps too narrow, by 1.4 eV in CuCl and 0.5 in ZnO, probably partly because our basis is incomplete. The DFT code calculates the quasiparticle levels. Our own scripts extrapolate them in plane waves and k-points, interpolate the corrections onto the crystal's denser bands, and for heavy atoms may estimate spin–orbit coupling from its effect in r²SCAN.", "caveats": ["One step of GW depends on its start. From PBE it usually leaves gaps too narrow, most with shallow filled d levels, or where it more than doubles PBE's gap."]}, "notes": ["G₀W₀ from PBE, by the DFT code, on the structure that r²SCAN relaxed in the DFT code, with the screening's full dependence on frequency and without spin–orbit coupling or phonons."], "caution": "Some of these results are doubtful; see the notes after them.", "values": {"band_gap_by_G₀W₀_from_PBE_in_eV": 7.36, "least_direct_gap_by_G₀W₀_from_PBE_in_eV": 7.36, "excess_of_the_least_direct_gap_over_the_band_gap_by_G₀W₀_from_PBE_in_eV": 0}, "structure": {"cell": {"a": 5.481}, "sites": [["Li", "4a", 0, 0, 0], ["Br", "4b", 0.5, 0.5, 0.5]], "relaxed_in": "r²SCAN", "starting_structure": "a measured one from the Crystallography Open Database"}, "notes_on_the_results": {"notes": ["Band gap by G₀W₀: 7.36 eV, direct, at Γ. Other k-points, in another valley or along a flat band, lie so near an edge in energy that whether the gap is direct is too close to tell. Taken at face value, the valence band is about as high at a point near k = (0.18, 0.18, 0) as at Γ. Here k is in the reciprocal axes of the conventional cell.", "In PBE, G₀W₀'s two edge states lie 4.99 eV apart. With bare exact exchange in place of PBE's exchange and correlation they would lie 12.8 eV apart, so screening takes back 5.4 eV. The quasiparticles' weights Z are 0.80 at the top and 0.84 at the bottom.", "Convergence: 128 k-points, with the screening and the empty bands cut off at 100 eV, give an unconverged 7.11 eV. Extrapolating the mesh, from 64 and 128 points, changes that by +0.02 eV. Extrapolating the basis, by runs with harder PAW files and cutoffs of up to 600 eV on a coarser mesh, changes it by +0.24 eV. The numerical error is about ±0.06 eV, mostly from the basis.", "Spin–orbit coupling narrows r²SCAN's gap by 0.17 eV."], "on_the_method": {"caveats": ["The numerical error is about ±0.06 eV, mostly from the basis."], "uncertainty_of_the_calculation": {"band gap": "0.06 eV"}}}, "run_times": {"this_calculation": ["G₀W₀@PBE quasiparticle energies with their ground state, 6 runs (2 atoms): from 2 s (2×2×2 k-mesh, 98 bands, 100 eV screening cutoff) to 3.0 min (2×2×2 k-mesh, 1,383 bands, 600 eV screening cutoff) on 4 vCPUs (AMD EPYC), summing to 4.5 min.", "r²SCAN single point with band energies, 2 runs (2 atoms, 6×6×6 k-mesh): 1 s (bands at 9 k-points) and 2 s (bands at 1 k-point) on 4 vCPUs (Intel Xeon).", "r²SCAN+SOC single point with band energies (2 atoms, 6×6×6 k-mesh, with a search for the band edges over many further k-points): 3 s on 4 vCPUs (Intel Xeon).", "Together these used 18 vCPU-minutes."]}}